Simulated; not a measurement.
{"formula": "Zn2V3O8", "space_group": "P6_3mc", "property": "electronic permittivity and Born charges", "method": {"name": "HSE06 perturbation theory, with the ions held, on the structure from r²SCAN+U (U = 1 eV on V), in its magnetic order", "program": "dft", "known_error": "In our tests of HSE06 on 15 magnetic insulators, beside four in which it gave no value or didn't finish, the electronic permittivity was typically 6% from the measured one, and no crystal's mean error was much over 10%, except in two compounds of Eu, whose values were 20 and 51% too high."}, "notes": ["The indices and the reflectance, at normal incidence, hold well below the gap and above the vibrations, and the polarisability is by Clausius and Mossotti's relation. A single permittivity is a mean over directions, and the single index and the reflectance follow from the mean electronic permittivity. The principal indices are listed lowest first, and the birefringence is their spread.", "Tensors have x along a and y in the plane of a and b, and a Born tensor is that of the atom at its site's listed position, with a row for each direction of the field. An element's sites are numbered in the structure's order.", "The remaining notes are on the crystal's structure and ground state.", "r²SCAN+U can choose the wrong magnetic order, or give one to a crystal that really has none.", "A U can give moments to a compound with one d electron that really has none, as it does the metal SrVO₃, and VO₂, whose ions really pair."], "caution": "Some of these results are doubtful; see the notes after them.", "values": {"electronic_permittivity": 5.22, "refractive_index": 2.28, "principal_refractive_indices": [1.984, 2.42, 2.42], "birefringence": 0.436, "reflectance_below_the_gap": 0.153, "electronic_polarisability_Å3_per_formula_unit": 19.1, "electronic_permittivity_tensor": [[5.86, 0, 0], [0, 5.86, 0], [0, 0, 3.94]], "born_charges_e": [{"site": "Zn1", "mean": 2.3, "tensor": [[2.2, 0, 0], [0, 2.2, 0], [0, 0, 2.5]]}, {"site": "Zn2", "mean": 2.78, "tensor": [[2.46, 0, 0], [0, 2.46, 0], [0, 0, 3.43]]}, {"site": "V", "mean": 4.82, "tensor": [[6.28, -0.56, -1.22], [-0.56, 5.64, 0.7], [-0.56, 0.33, 2.55]]}, {"site": "O1", "mean": -2.02, "tensor": [[-2.56, 0, 0], [0, -2.56, 0], [0, 0, -0.94]]}, {"site": "O2", "mean": -2.56, "tensor": [[-2.86, 0, 0], [0, -2.86, 0], [0, 0, -1.96]]}, {"site": "O3", "mean": -2.43, "tensor": [[-2.46, -0.7, -0.71], [-0.7, -3.27, 0.41], [-0.57, 0.33, -1.54]]}, {"site": "O4", "mean": -2.56, "tensor": [[-2.49, -0.6, 0.27], [-0.6, -3.18, -0.15], [0.3, -0.17, -2.01]]}]}, "structure": {"cell": {"a": 5.806, "c": 9.385}, "sites": [["Zn", "2b", "1/3", "2/3", 0], ["Zn", "2b", "1/3", "2/3", 0.3998], ["V", "6c", 0.161, 0.839, 0.6813], ["O", "2a", 0, 0, 0.0689], ["O", "2b", "1/3", "2/3", 0.791], ["O", "6c", 0.1632, 0.8368, 0.2792], ["O", "6c", 0.4832, 0.5168, 0.5624]], "relaxed_in": "r²SCAN+U (U = 1 eV on V)", "starting_structure": "a calculated one from the Materials Project"}, "ground_state": {"method": "r²SCAN+U", "program": "dft", "energy_above_hull_meV_per_atom": 35, "magnetic_order": "ferromagnetic", "kind_of_order_is_decided_in_this_method": false}, "notes_on_the_results": {"notes": ["Where the gap without exact exchange is narrow or closed, as it is here, HSE06's electronic permittivity can be far off.", "The structure's stability wasn't tested in HSE06. In r²SCAN+U a vibration at Γ is imaginary, at 471i cm⁻¹.", "The remaining notes are on the crystal's structure and ground state.", "Another structure of this formula, one from the Materials Project in space group P31c, lies 7 meV per atom below the crystal.", "The magnetic order is undecided, since the lowest states are too close to rank with confidence."]}, "run_times": {"this_property": ["HSE06 single point (26 atoms, 48 k-points, spin-polarised): 2.7 min on 16 vCPUs (AMD EPYC).", "HSE06 DFPT permittivity and Born charges with their ground state (26 atoms, 48 k-points, further k-points of its own for the field's response, spin-polarised): 13 min on 32 vCPUs (Intel Xeon).", "Together these used 7.5 vCPU-hours."]}}